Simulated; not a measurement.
{"series": "Hyperfine couplings: oxygen vacancies in amorphous In–Ga oxide (In:Ga = 3:1)", "what_changes": "the site", "about": "These values are gathered from the members' own records, and the series may have further members that aren't given here. A pair of members is compared in the methods that have both. The methods disagree on it if two put it in opposite orders, each by more than any stated margin, and it's otherwise too close to tell if one is within that margin. Signs are counted likewise. A percentage is null where the mean size is within the margin. Agreement between methods doesn't show that they're right.", "quantities": [{"quantity": "the standard deviation of the whole ESR pattern at charge +1, in mT", "methods_and_checks": ["Plane-wave PAW DFT in VASP 6.6.1, with the potentials In_d, Ga_d_GW, Zn, O and H, at 450 eV, in a periodic amorphous cell of about 72 metal atoms, made self-consistent at the one k-point (¼, ¼, ¼). Each run begins with a rough one in PBEsol, which in a charged cell gives a BRMIX warning, as it starts from neutral atoms. Every run is a single point at a structure that r²SCAN relaxed in our DFT code, in a cell that a learned potential had quenched. A defect's structure is a minimum from a search about one site. It needn't be the lowest there, nor its charge the stable one. The cell has one defect for about 100 O, and a uniform background cancels any charge. Its O are matched to the perfect film's by the least movement, which also names any vacant site, and a distance from the defect is from the nearest of that site and its H. r²SCAN and LAK are meta-GGAs, and HSE06 is a screened hybrid. A hyperfine coupling, as ESR or ENDOR sees it, is between the cell's one unpaired electron and a nucleus, with the atoms at rest, scalar relativity and no spin–orbit coupling. It has an isotropic (Fermi contact) part and a dipolar one, and its principal values include both. The core's polarisation is included for O, and left out for the metals. The nuclear g-factors are 5.586 for ¹H, −0.758 for ¹⁷O, 1.231 for ¹¹⁵In, 1.344 for ⁶⁹Ga and 0.350 for ⁶⁷Zn, from PySCF's table. An atom's spin is that within its own sphere, so the atoms' spins add up to less than one, and H's small sphere holds only about 37% of a neutral H atom's. The spread is the share of the atoms over which the spin lies, by the participation ratio of their spins' sizes. The pattern's standard deviation is that in field of all the ESR lines together, resolved splittings included, from the couplings of all the cell's In, Ga and H, taken as those isotopes, over all directions, at a g of 2 and in a much greater field. It isn't one line's width, and where one nucleus gives most of it, ESR may see separate lines. In, Ga and Zn count as bonded to O within 2.65, 2.35 and 2.5 Å, and to H within 2.45, 2.2 and 2.25, and H to O within 1.3. Such a form is almost never the stable one, and many sites have none. Of about 2,100, 99% lay over the mean of the two neighbouring charges in HSE06, and a neutral H atom by 1.7 to 3.2 eV. In eight small radicals in r²SCAN, each element's largest principal values were on average within 3% of those of PySCF with all electrons. In another, whose spin lies in a p orbital of O, r²SCAN's isotropic part there was 50% too large, and HSE06's 4%. At a Zn with spin in its d shell, the core's term that is left out can exceed the isotropic coupling. In six defects' cells in r²SCAN, four k-points moved the largest isotropic coupling by at most 3%, though in three the gap closed, so a larger cell, which wasn't tried, might not hold the electron so. LAK's and HSE06's values are at r²SCAN's structure, and would differ at their own. No second code has repeated a film. Against the largest principal values at ten nuclei, of interstitial Zn in ZnSe, H in CaF₂, muonium in MgO and the radicals ZnH, GaO and InO, HSE06's median miss was 5%, with eight within 30%, which passes our bars of 15% and three quarters. r²SCAN's was 5%, and LAK's 6%. But the only Ga and In among them, in GaO and InO, were 46 and 68% too small in HSE06, 30 and 44% in r²SCAN, and 10 and 12% in LAK. We found no measured coupling of a vacancy, or in a film."], "members": [{"member": "cell 1, site 87", "r²SCAN": 79.3, "LAK": 78.9, "HSE06": 81.5}, {"member": "cell 1, site 98", "note": "Its form is shallow in r²SCAN, and may ionise in a larger cell.", "r²SCAN": 85.7, "LAK": 77.5, "HSE06": 87.3}, {"member": "cell 2, site 136", "note": "Its form lies over another that a wider search found at its site.", "r²SCAN": 61.4, "LAK": 56.6, "HSE06": 64.6}, {"member": "cell 2, site 136, from a later search", "note": "Its form is shallow in r²SCAN, and may ionise in a larger cell.", "r²SCAN": 73.4, "LAK": 71.4, "HSE06": 74.5}, {"member": "cell 2, site 74", "note": "Its form is shallow in r²SCAN, and may ionise in a larger cell.", "r²SCAN": 220.1, "LAK": 212.9, "HSE06": 232.4}, {"member": "cell 2, site 76", "r²SCAN": 134.7, "LAK": 127.5, "HSE06": 146.8}, {"member": "cell 3, site 103", "note": "Its form is shallow in r²SCAN, and may ionise in a larger cell.", "r²SCAN": 547.3, "LAK": 583.3, "HSE06": 610.6}, {"member": "cell 3, site 130", "note": "Its form is shallow in r²SCAN, and may ionise in a larger cell.", "r²SCAN": 152.6, "LAK": 145.3, "HSE06": 160.7}, {"member": "cell 3, site 142", "note": "Its form lies over another that a wider search found at its site.", "r²SCAN": 76.2, "LAK": 74.9, "HSE06": 82.4}, {"member": "cell 3, site 142, from a later search", "r²SCAN": 73.6, "LAK": 74.2, "HSE06": 77.3}, {"member": "cell 3, site 144", "note": "Its form is shallow in r²SCAN, and may ionise in a larger cell.", "r²SCAN": 90.2, "LAK": 94.1, "HSE06": 92.5}, {"member": "cell 4, site 122", "note": "Its form is shallow in r²SCAN, and may ionise in a larger cell.", "r²SCAN": 290.3, "LAK": 288.3, "HSE06": 318.7}, {"member": "cell 5, site 174", "note": "Its form is shallow in r²SCAN, and may ionise in a larger cell.", "r²SCAN": 95.9, "LAK": 99.3, "HSE06": 97.4}, {"member": "cell 5, site 89", "note": "Its form is shallow in r²SCAN, and may ionise in a larger cell.", "r²SCAN": 130.6, "LAK": 114.6, "HSE06": 136.8}, {"member": "cell 8, site 112", "note": "Its form is shallow in r²SCAN, and may ionise in a larger cell.", "r²SCAN": 248.8, "LAK": 242.6, "HSE06": 264.9}, {"member": "cell 8, site 134", "r²SCAN": 70.8, "LAK": 73.0, "HSE06": 72.1}], "agreement": {"margin": 1.0, "all methods": {"on_each_member's_sign": {"agree": 16, "disagree": 0}, "on_each_pair's_order": {"agree": 115, "disagree": 2, "too_close_to_tell": 3}}, "LAK against r²SCAN": {"on_each_member's_sign": {"agree": 16, "disagree": 0}, "on_each_pair's_order": {"agree": 116, "disagree": 2, "too_close_to_tell": 2}, "mean_difference": -1.03, "mean_absolute_difference_as_percent_of_the_mean_size": 4.5, "mean_absolute_difference_in_changes_between_members_as_percent_of_their_mean_size": 8.6}, "HSE06 against r²SCAN": {"on_each_member's_sign": {"agree": 16, "disagree": 0}, "on_each_pair's_order": {"agree": 118, "disagree": 0, "too_close_to_tell": 2}, "mean_difference": 10.6, "mean_absolute_difference_as_percent_of_the_mean_size": 7.0, "mean_absolute_difference_in_changes_between_members_as_percent_of_their_mean_size": 11.5}}}, {"quantity": "⁶⁹Ga's isotropic coupling at the metal with the most spin at charge +1, in MHz", "methods_and_checks": ["Plane-wave PAW DFT in VASP 6.6.1, with the potentials In_d, Ga_d_GW, Zn, O and H, at 450 eV, in a periodic amorphous cell of about 72 metal atoms, made self-consistent at the one k-point (¼, ¼, ¼). Each run begins with a rough one in PBEsol, which in a charged cell gives a BRMIX warning, as it starts from neutral atoms. Every run is a single point at a structure that r²SCAN relaxed in our DFT code, in a cell that a learned potential had quenched. A defect's structure is a minimum from a search about one site. It needn't be the lowest there, nor its charge the stable one. The cell has one defect for about 100 O, and a uniform background cancels any charge. Its O are matched to the perfect film's by the least movement, which also names any vacant site, and a distance from the defect is from the nearest of that site and its H. r²SCAN and LAK are meta-GGAs, and HSE06 is a screened hybrid. A hyperfine coupling, as ESR or ENDOR sees it, is between the cell's one unpaired electron and a nucleus, with the atoms at rest, scalar relativity and no spin–orbit coupling. It has an isotropic (Fermi contact) part and a dipolar one, and its principal values include both. The core's polarisation is included for O, and left out for the metals. The nuclear g-factors are 5.586 for ¹H, −0.758 for ¹⁷O, 1.231 for ¹¹⁵In, 1.344 for ⁶⁹Ga and 0.350 for ⁶⁷Zn, from PySCF's table. An atom's spin is that within its own sphere, so the atoms' spins add up to less than one, and H's small sphere holds only about 37% of a neutral H atom's. The spread is the share of the atoms over which the spin lies, by the participation ratio of their spins' sizes. The pattern's standard deviation is that in field of all the ESR lines together, resolved splittings included, from the couplings of all the cell's In, Ga and H, taken as those isotopes, over all directions, at a g of 2 and in a much greater field. It isn't one line's width, and where one nucleus gives most of it, ESR may see separate lines. In, Ga and Zn count as bonded to O within 2.65, 2.35 and 2.5 Å, and to H within 2.45, 2.2 and 2.25, and H to O within 1.3. Such a form is almost never the stable one, and many sites have none. Of about 2,100, 99% lay over the mean of the two neighbouring charges in HSE06, and a neutral H atom by 1.7 to 3.2 eV. In eight small radicals in r²SCAN, each element's largest principal values were on average within 3% of those of PySCF with all electrons. In another, whose spin lies in a p orbital of O, r²SCAN's isotropic part there was 50% too large, and HSE06's 4%. At a Zn with spin in its d shell, the core's term that is left out can exceed the isotropic coupling. In six defects' cells in r²SCAN, four k-points moved the largest isotropic coupling by at most 3%, though in three the gap closed, so a larger cell, which wasn't tried, might not hold the electron so. LAK's and HSE06's values are at r²SCAN's structure, and would differ at their own. No second code has repeated a film. Against the largest principal values at ten nuclei, of interstitial Zn in ZnSe, H in CaF₂, muonium in MgO and the radicals ZnH, GaO and InO, HSE06's median miss was 5%, with eight within 30%, which passes our bars of 15% and three quarters. r²SCAN's was 5%, and LAK's 6%. But the only Ga and In among them, in GaO and InO, were 46 and 68% too small in HSE06, 30 and 44% in r²SCAN, and 10 and 12% in LAK. We found no measured coupling of a vacancy, or in a film."], "members": [{"member": "cell 1, site 87, Ga 68 (3 O)", "r²SCAN": 1781.0, "LAK": 1836.0, "HSE06": 1797.0}, {"member": "cell 1, site 98, Ga 64 (3 O)", "note": "Its form is shallow in r²SCAN, and may ionise in a larger cell.", "r²SCAN": 1136.0, "LAK": 1250.0, "HSE06": 1170.0}, {"member": "cell 2, site 136, Ga 63 (3 O)", "note": "Its form lies over another that a wider search found at its site.", "r²SCAN": 991.0, "LAK": 1025.0, "HSE06": 977.0}, {"member": "cell 2, site 136, from a later search, Ga 63 (3 O)", "note": "Its form is shallow in r²SCAN, and may ionise in a larger cell.", "r²SCAN": 1447.0, "LAK": 1569.0, "HSE06": 1477.0}, {"member": "cell 2, site 76, Ga 56 (3 O)", "r²SCAN": 1205.0, "LAK": 1260.0, "HSE06": 1198.0}, {"member": "cell 3, site 142, Ga 70 (3 O)", "note": "Its form lies over another that a wider search found at its site.", "r²SCAN": 1432.0, "LAK": 1514.0, "HSE06": 1474.0}, {"member": "cell 3, site 142, from a later search, Ga 70 (3 O)", "r²SCAN": 1605.0, "LAK": 1708.0, "HSE06": 1652.0}, {"member": "cell 3, site 144, Ga 60 (3 O)", "note": "Its form is shallow in r²SCAN, and may ionise in a larger cell.", "r²SCAN": 2199.0, "LAK": 2332.0, "HSE06": 2264.0}, {"member": "cell 5, site 174, Ga 61 (3 O)", "note": "Its form is shallow in r²SCAN, and may ionise in a larger cell.", "r²SCAN": 2249.0, "LAK": 2392.0, "HSE06": 2331.0}, {"member": "cell 8, site 134, Ga 69 (3 O)", "r²SCAN": 1716.0, "LAK": 1808.0, "HSE06": 1750.0}], "agreement": {"margin": 10.0, "all methods": {"on_each_member's_sign": {"agree": 10, "disagree": 0}, "on_each_pair's_order": {"agree": 43, "disagree": 0, "too_close_to_tell": 2}}, "LAK against r²SCAN": {"on_each_member's_sign": {"agree": 10, "disagree": 0}, "on_each_pair's_order": {"agree": 44, "disagree": 0, "too_close_to_tell": 1}, "mean_difference": 93.3, "mean_absolute_difference_as_percent_of_the_mean_size": 5.9, "mean_absolute_difference_in_changes_between_members_as_percent_of_their_mean_size": 8.7}, "HSE06 against r²SCAN": {"on_each_member's_sign": {"agree": 10, "disagree": 0}, "on_each_pair's_order": {"agree": 44, "disagree": 0, "too_close_to_tell": 1}, "mean_difference": 32.9, "mean_absolute_difference_as_percent_of_the_mean_size": 2.4, "mean_absolute_difference_in_changes_between_members_as_percent_of_their_mean_size": 6.9}}}, {"quantity": "¹¹⁵In's isotropic coupling at the metal with the most spin at charge +1, in MHz", "methods_and_checks": ["Plane-wave PAW DFT in VASP 6.6.1, with the potentials In_d, Ga_d_GW, Zn, O and H, at 450 eV, in a periodic amorphous cell of about 72 metal atoms, made self-consistent at the one k-point (¼, ¼, ¼). Each run begins with a rough one in PBEsol, which in a charged cell gives a BRMIX warning, as it starts from neutral atoms. Every run is a single point at a structure that r²SCAN relaxed in our DFT code, in a cell that a learned potential had quenched. A defect's structure is a minimum from a search about one site. It needn't be the lowest there, nor its charge the stable one. The cell has one defect for about 100 O, and a uniform background cancels any charge. Its O are matched to the perfect film's by the least movement, which also names any vacant site, and a distance from the defect is from the nearest of that site and its H. r²SCAN and LAK are meta-GGAs, and HSE06 is a screened hybrid. A hyperfine coupling, as ESR or ENDOR sees it, is between the cell's one unpaired electron and a nucleus, with the atoms at rest, scalar relativity and no spin–orbit coupling. It has an isotropic (Fermi contact) part and a dipolar one, and its principal values include both. The core's polarisation is included for O, and left out for the metals. The nuclear g-factors are 5.586 for ¹H, −0.758 for ¹⁷O, 1.231 for ¹¹⁵In, 1.344 for ⁶⁹Ga and 0.350 for ⁶⁷Zn, from PySCF's table. An atom's spin is that within its own sphere, so the atoms' spins add up to less than one, and H's small sphere holds only about 37% of a neutral H atom's. The spread is the share of the atoms over which the spin lies, by the participation ratio of their spins' sizes. The pattern's standard deviation is that in field of all the ESR lines together, resolved splittings included, from the couplings of all the cell's In, Ga and H, taken as those isotopes, over all directions, at a g of 2 and in a much greater field. It isn't one line's width, and where one nucleus gives most of it, ESR may see separate lines. In, Ga and Zn count as bonded to O within 2.65, 2.35 and 2.5 Å, and to H within 2.45, 2.2 and 2.25, and H to O within 1.3. Such a form is almost never the stable one, and many sites have none. Of about 2,100, 99% lay over the mean of the two neighbouring charges in HSE06, and a neutral H atom by 1.7 to 3.2 eV. In eight small radicals in r²SCAN, each element's largest principal values were on average within 3% of those of PySCF with all electrons. In another, whose spin lies in a p orbital of O, r²SCAN's isotropic part there was 50% too large, and HSE06's 4%. At a Zn with spin in its d shell, the core's term that is left out can exceed the isotropic coupling. In six defects' cells in r²SCAN, four k-points moved the largest isotropic coupling by at most 3%, though in three the gap closed, so a larger cell, which wasn't tried, might not hold the electron so. LAK's and HSE06's values are at r²SCAN's structure, and would differ at their own. No second code has repeated a film. Against the largest principal values at ten nuclei, of interstitial Zn in ZnSe, H in CaF₂, muonium in MgO and the radicals ZnH, GaO and InO, HSE06's median miss was 5%, with eight within 30%, which passes our bars of 15% and three quarters. r²SCAN's was 5%, and LAK's 6%. But the only Ga and In among them, in GaO and InO, were 46 and 68% too small in HSE06, 30 and 44% in r²SCAN, and 10 and 12% in LAK. We found no measured coupling of a vacancy, or in a film."], "members": [{"member": "cell 2, site 74, In 11 (4 O)", "note": "Its form is shallow in r²SCAN, and may ionise in a larger cell.", "r²SCAN": 2037.0, "LAK": 1999.0, "HSE06": 2165.0}, {"member": "cell 3, site 103, In 10 (5 O)", "note": "Its form is shallow in r²SCAN, and may ionise in a larger cell.", "r²SCAN": 5305.0, "LAK": 5667.0, "HSE06": 5926.0}, {"member": "cell 3, site 130, In 6 (4 O)", "note": "Its form is shallow in r²SCAN, and may ionise in a larger cell.", "r²SCAN": 1236.0, "LAK": 1227.0, "HSE06": 1324.0}, {"member": "cell 4, site 122, In 37 (6 O)", "note": "Its form is shallow in r²SCAN, and may ionise in a larger cell.", "r²SCAN": 2789.0, "LAK": 2774.0, "HSE06": 3073.0}, {"member": "cell 5, site 89, In 6 (5 O)", "note": "Its form is shallow in r²SCAN, and may ionise in a larger cell.", "r²SCAN": 959.0, "LAK": 881.0, "HSE06": 1012.0}, {"member": "cell 8, site 112, In 4 (5 O)", "note": "Its form is shallow in r²SCAN, and may ionise in a larger cell.", "r²SCAN": 2273.0, "LAK": 2230.0, "HSE06": 2432.0}], "agreement": {"margin": 10.0, "all methods": {"on_each_member's_sign": {"agree": 6, "disagree": 0}, "on_each_pair's_order": {"agree": 15, "disagree": 0}}, "LAK against r²SCAN": {"on_each_member's_sign": {"agree": 6, "disagree": 0}, "on_each_pair's_order": {"agree": 15, "disagree": 0}, "mean_difference": 29.8, "mean_absolute_difference_as_percent_of_the_mean_size": 3.7, "mean_absolute_difference_in_changes_between_members_as_percent_of_their_mean_size": 8.7}, "HSE06 against r²SCAN": {"on_each_member's_sign": {"agree": 6, "disagree": 0}, "on_each_pair's_order": {"agree": 15, "disagree": 0}, "mean_difference": 222.0, "mean_absolute_difference_as_percent_of_the_mean_size": 9.1, "mean_absolute_difference_in_changes_between_members_as_percent_of_their_mean_size": 13.0}}}]}